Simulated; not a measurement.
{"formula": "C26H20N2S6", "space_group": "P-1", "property": "effective masses", "method": {"name": "r²SCAN+rVV10 without spin–orbit coupling or phonons, as the bare bands' conductivity masses, averaged over each edge's carriers at 300 K", "program": "The DFT code and BoltzTraP2 26.3.1"}, "notes": ["A carrier's mass is the harmonic mean over directions.", "The distance to the next band is the least at one k-point, among the states within 0.1 eV of the edge.", "Values are capped at 50 mₑ. A heavier mass is only rough, and the interpolation's noise can make it far too light.", "Coordinates of k are in the reciprocal axes of the conventional cell."], "caution": "The crystal's structure or ground state is in some doubt; see the notes after the results.", "values": {"electron_mass_mₑ": 8.3, "electron_masses_by_direction_mₑ": {"at 13° from c": 4.5, "at 22° from the normal to the ac plane": 13, "at 20° from the normal to the bc plane": 15}, "electron_density_of_states_mass_mₑ": 8.1, "effective_density_of_conduction_states_at_300_K_per_cm3": 5.8e+20, "conduction_bottom_at": "zone-boundary point k = (0, 0.5, 0)", "distance_to_the_next_conduction_band_eV": 1.59, "hole_mass_mₑ": 3.4, "hole_masses_by_direction_mₑ": {"along a": 1.3, "at 2° from b": 14, "normal to the ab plane": "over 50"}, "hole_density_of_states_mass_mₑ": 4.9, "effective_density_of_valence_states_at_300_K_per_cm3": 2.7e+20, "valence_top_at": "zone-boundary point k = (0, 0.5, 0)", "distance_to_the_next_valence_band_eV": 0.54}, "structure": {"cell": {"a": 7.348, "b": 7.725, "c": 11.104, "alpha": 72.36, "beta": 74.05, "gamma": 88.53}, "sites": [["C", "2i", 0.005, 0.4615, 0.0635], ["C", "2i", 0.0704, 0.8883, 0.2224], ["C", "2i", 0.0779, 0.0607, 0.9576], ["C", "2i", 0.0831, 0.1488, 0.8238], ["C", "2i", 0.0809, 0.3576, 0.2785], ["C", "2i", 0.1394, 0.6642, 0.8324], ["C", "2i", 0.2028, 0.8522, 0.5973], ["C", "2i", 0.2196, 0.0056, 0.141], ["C", "2i", 0.2292, 0.0945, 0.006], ["C", "2i", 0.2383, 0.2689, 0.7422], ["C", "2i", 0.3431, 0.7641, 0.5091], ["C", "2i", 0.3825, 0.2139, 0.92], ["C", "2i", 0.3865, 0.3, 0.7899], ["H", "2i", 0.0648, 0.8202, 0.3246], ["H", "2i", 0.1041, 0.9282, 0.547], ["H", "2i", 0.2416, 0.3374, 0.6405], ["H", "2i", 0.2746, 0.944, 0.6298], ["H", "2i", 0.27, 0.6704, 0.4787], ["H", "2i", 0.3357, 0.0322, 0.1771], ["H", "2i", 0.422, 0.8698, 0.4205], ["H", "2i", 0.444, 0.6905, 0.5589], ["H", "2i", 0.4984, 0.2389, 0.9567], ["H", "2i", 0.506, 0.3935, 0.7257], ["N", "2i", 0.0873, 0.7187, 0.7169], ["S", "2i", 0.1759, 0.3251, 0.401], ["S", "2i", 0.1927, 0.5012, 0.1205], ["S", "2i", 0.34, 0.7342, 0.8471]], "relaxed_in": "r²SCAN+rVV10", "starting_structure": "a measured one from the Crystallography Open Database"}, "ground_state": {"method": "r²SCAN+rVV10", "program": "dft", "energy_above_hull_meV_per_atom": 161, "magnetic_order": "none"}, "notes_on_the_results": {"notes": ["Holes, whose edge lies at the zone-boundary point k = (0, 0.5, 0): 1.26 mₑ along a, 14.5 at 2° from b and 190 normal to the ab plane, with a harmonic mean of 3.45. Their density-of-states mass, with all bands and valleys, is 4.88 mₑ. At the edge's own wavevector, the next band lies 0.72 eV lower. Among the states within 0.1 eV of the edge, that vertical distance falls to about 0.54 eV.", "The remaining notes are on the crystal's structure and ground state.", "Its volume ends 5% smaller than in the measured structure from which it began. The calculation leaves out thermal and zero-point expansion.", "In our tests on crystals of molecules, so narrow a gap in r²SCAN+rVV10 was typically 25 to 40% narrower than HSE06's, which may itself be too narrow."], "on_the_method": {"known_error": "We have no test on crystals of molecules or on bands as narrow as its electrons' and holes', whose masses depend strongly on the functional, and whose real carriers often hop as small polarons."}}, "run_times": {"this_property": ["r²SCAN+rVV10 single point with band energies, 4 runs (54 atoms, 48 k-points): from 26 s (bands at 294 k-points) to 1.8 min (bands at 320 k-points) on 16 vCPUs, summing to 3.8 min.", "BoltzTraP2, band interpolation and Boltzmann transport (54 atoms, 2 bands, 323 irreducible k-points): 2 s on 4 vCPUs (Intel Xeon).", "Together these used 61 vCPU-minutes."]}}